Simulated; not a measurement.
{"formula": "Y2CoMnO6", "space_group": "P2_1/c", "property": "quasiparticle band gap", "method": {"name": "G₀W₀ from r²SCAN, without phonons or spin–orbit coupling, but for the values that name the coupling", "program": "VASP 6.6.1", "known_error": "In our tests on 16 magnetic insulators of 3d metals, G₀W₀ from r²SCAN missed the measured gap, mostly an optical one, by 0.35 eV on average and by 1.1 at worst, and was usually too narrow."}, "notes": ["The least direct gap is taken within one spin.", "VASP gives the quasiparticle levels, in the ground state's magnetic order, and our own scripts extrapolate them in k-points and basis and interpolate them between k-points.", "Coordinates of k are in the reciprocal axes of the conventional cell.", "The remaining notes are on the crystal's structure and ground state.", "r²SCAN+U can choose the wrong magnetic order, or give one to a crystal that really has none."], "caution": "Some of these results are doubtful; see the notes after them.", "structure": {"cell": {"a": 5.243, "b": 5.578, "c": 9.137, "beta": 124.7}, "sites": [["Y", "4e", 0.2294, 0.0718, 0.749], ["Co", "2a", 0, 0, 0], ["Mn", "2d", 0.5, 0, 0.5], ["O", "4e", 0.1517, 0.186, 0.4481], ["O", "4e", 0.2616, 0.7095, 0.4417], ["O", "4e", 0.3679, 0.0377, 0.2592]], "relaxed_in": "r²SCAN+U (U = 2.3 eV on Co and 1.7 eV on Mn)", "starting_structure": "a calculated one from the Materials Project"}, "values": {"band_gap_eV": 1.97, "gap_type": "between opposite spins", "valence_top_at": "zone-boundary point k = (0.5, 0, 0)", "conduction_bottom_at": "zone-boundary point k = (0.5, 0.5, −0.5)", "least_direct_gap_eV": 2.3, "least_direct_gap_at": "zone-boundary point k = (0.5, 0.5, −0.5)", "numerical_error_eV": 0.14, "band_gap_with_spin_orbit_eV": 1.95, "band_gap_in_r²SCAN_eV": 1.17, "distance_between_the_two_spins'_valence_tops_eV": 0.63, "distance_between_the_two_spins'_conduction_bottoms_eV": 0.2, "quasiparticle_weight_at_valence_top": 0.63, "quasiparticle_weight_at_conduction_bottom": 0.69}, "ground_state": {"method": "r²SCAN+U", "program": "our DFT code", "energy_above_hull_meV_per_atom": 0, "band_gap_eV": 1.85, "magnetic_order": "ferromagnetic"}, "notes_on_the_results": {"notes": ["The d orbitals of Co and Mn are filled as in the ground state, but neither r²SCAN nor G₀W₀ has a U.", "The valence top is in the minority spin, and the conduction bottom in the other.", "The valence top of the minority spin lies 0.63 eV above the other spin's, and the conduction bottom of the majority spin lies 0.20 eV below the other spin's. The two bottoms lie 0.88 eV apart in r²SCAN+U and 0.12 eV apart in r²SCAN (with the other spin's lower). In r²SCAN+U the valence top belongs to the other spin.", "By their charge within the atoms' spheres, the states at the top are 75% Co d and 16% O p, and those at the bottom 55% Mn d and 23% O p. Those at the other spin's bottom are 62% Co d and 25% Mn d. In these runs r²SCAN's own gap is 1.17 eV, and these two states lie 1.30 eV apart in it. The electrons' permittivity ε∞, in the RPA on r²SCAN's orbitals, is 6.4 on the finest mesh, and 6.8 on the one before. The quasiparticles' weights Z are 0.63 at the top and 0.69 at the bottom.", "Convergence: meshes of 8 and 12 k-points, with the screening and the empty bands cut off at 100 eV, put the two edge states 2.08 eV apart. Extrapolating the mesh changes that by +0.03 eV, and extrapolating the basis by −0.15 eV. These steps are numerical, and only their sum is G₀W₀'s gap. The basis's effect was found by G₀W₀ from r²SCAN+U on a coarse mesh, with cutoffs of up to 370 eV, and carried to these states by a fit on their orbitals. The gap's numerical error is about ±0.14 eV, mostly from the basis. The error of the conduction bottoms' distance is about ±0.13 eV.", "With spin–orbit coupling and the spins along c, the gap is 1.95 eV and the two spins' conduction bottoms lie 0.20 eV apart. The shifts are those of like states in self-consistent r²SCAN+U, at the edges' k-points and others near them in energy. That run has a U of 4 eV, starts from the collinear filling of the d orbitals, and tries no other."]}, "run_times": {"this_property": ["Our DFT code, r²SCAN+U single point with band energies (20 atoms, 200 k-points, bands at 4 k-points, spin-polarised): 17 s on 16 vCPUs (AMD EPYC)."]}}